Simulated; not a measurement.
{"formula": "HfCo2Si2", "space_group": "I4/mmm", "property": "vacancy", "of": {"defect": "Si vacancy", "charge": 0}, "method": {"name": "r²SCAN supercell, relaxed in a fixed cell", "program": "dft", "known_error": "In 25 pure metals the vacancy's energy was 0.3 eV from the measured one on average and up to 1.1 eV off; no alloy or metallic compound was checked, and of magnetic compounds only two oxides, whose O vacancies were 0.3 and 0.9 eV too high."}, "notes": ["It is in a supercell of 60 atoms that repeats every 9.5 Å.", "In the compound the chemical potential of Si is at most its element's, and wherever it is lower, the vacancy costs less by as much.", "The values leave out spin–orbit coupling."], "values": {"formation_energy_with_its_atom_put_in_its_element_eV": 3.5, "the_same_with_no_atom_moved_eV": 3.83, "element_as": "Si (space group Fd-3m)", "change_of_net_moment_muB": 0.0}, "structure": {"cell": {"a": 3.7, "c": 9.545}, "sites": [["Hf", "2a", 0, 0, 0], ["Co", "4d", 0, 0.5, 0.25], ["Si", "4e", 0, 0, 0.3782]], "relaxed_in": "r²SCAN", "starting_structure": "a calculated one from the Materials Project"}, "ground_state": {"method": "r²SCAN", "program": "dft", "energy_above_hull_meV_per_atom": 0, "magnetic_order": "none"}, "notes_on_the_results": {"notes": ["Relaxing moves the nearest atoms: 4 Co by 0.11 Å inwards; 1 Si by 0.23 Å inwards.", "A learned potential (PET-OMat) gave DFT its first guess, and found no other low minimum by pushing the atoms around this vacancy."]}, "run_times": {"this_property": ["The learned potential PET-OMat, relaxations of a supercell with a vacancy (59 atoms, 1 defect position): 30 s on 16 vCPUs (AMD EPYC).", "r²SCAN relaxation in a fixed cell, 2 runs (3×3×3 k-mesh, 4 steps): 62 s (60 atoms) and 74 s (59 atoms) on 16 vCPUs (Intel Xeon).", "r²SCAN single point, 5 runs: from 40 s (59 atoms, 3×3×3 k-mesh) to 4.5 min (59 atoms, 180 k-points) on 16 vCPUs (Intel Xeon), summing to 11 min.", "r²SCAN single point (5 atoms, 324 k-points): 9 s on 4 vCPUs (Intel Xeon).", "Together these used 3.6 vCPU-hours.", "Its runs, timed or not, include those on the perfect crystal, but not any shared ones behind its element's energy."]}}